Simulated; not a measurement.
{"formula": "Sr2Pd4BiSb3", "space_group": "P-4m2", "property": "Mössbauer parameters", "of": {"nucleus": "121Sb"}, "method": {"name": "r²SCAN", "program": "dft", "known_error": "In our tests its isomer shifts missed 16 measured ones by 0.5 mm/s on average, and its quadrupole couplings missed 83 measured ones of various elements, three of them Sb's, by 10% in the median."}, "notes": ["The parameters are for atoms at rest. Velocities are for the γ ray of 37.13 keV. The coupling is eQVzz, for the ground level's tabulated quadrupole moment Q of −543 mb (Stone, IAEA, INDC(NDS)-0833, 2021). A site's number counts its element's sites in the structure's order.", "The isomer shift is against InSb, from the density at the nucleus by a straight line that is fitted to the measured shifts of 16 sites. In our tests that line put InSb itself at +0.47 mm/s, and not at zero. How well it ranks similar crystals hasn't been tested.", "Spin–orbit coupling is left out, which can move the gradients at and beside Bi and Sb. In our tests it moved some heavy elements' by next to nothing, and Bi's in Bi₂Se₃ by over half."], "values": {"sites": {"Sb1": {"isomer_shift_mm_per_s": -0.47, "quadrupole_coupling_mm_per_s": 5.84, "Vzz_1e21_V_per_m2": -13.3, "asymmetry": 0, "Vzz_axis": "along c"}, "Sb2": {"isomer_shift_mm_per_s": 1.42, "quadrupole_coupling_mm_per_s": -0.97, "Vzz_1e21_V_per_m2": 2.2, "asymmetry": 0.72, "Vzz_axis": "along c (towards a neighbouring Pd)"}}, "mean_isomer_shift_mm_per_s": 0.79}, "structure": {"cell": {"a": 4.692, "c": 10.875}, "sites": [["Sr", "2g", 0, 0.5, 0.2363], ["Pd", "1a", 0, 0, 0], ["Pd", "1b", 0.5, 0.5, 0], ["Pd", "2g", 0, 0.5, 0.6351], ["Bi", "1c", 0.5, 0.5, 0.5], ["Sb", "1d", 0, 0, 0.5], ["Sb", "2g", 0, 0.5, 0.8765]], "relaxed_in": "r²SCAN", "starting_structure": "a calculated one from the Alexandria database"}, "ground_state": {"method": "r²SCAN", "program": "dft", "energy_above_hull_meV_per_atom": 0, "magnetic_order": "none"}, "notes_on_the_results": {"notes": ["By Löwdin's projections, Sb1's valence shell holds 1.63 s and 3.45 p electrons, of which the p orbital along the axis of Vzz holds 1.27 electrons, and the two across it 1.09 each on average; Sb2's valence shell holds 1.51 s and 3.57 p electrons, of which the p orbital along the axis of Vzz holds 1.15 electrons, and the two across it 1.21 each on average. These counts move charge from anions to cations, so they compare only between sites with like neighbours, and to about 0.03 electron. In our tests an imbalance of under 0.2 electron followed the gradient poorly. In a few test crystals an s electron was worth about −19 mm/s of shift, and a p electron +1."]}, "run_times": {"this_property": ["r²SCAN single point with electric field gradients (10 atoms, 1,620 k-points): 30 s on 16 vCPUs (AMD EPYC).", "r²SCAN single point with electric field gradients (10 atoms, 768 k-points): 54 s on 4 vCPUs (AMD EPYC).", "r²SCAN single point (10 atoms, 384 k-points): 41 s on 4 vCPUs (AMD EPYC).", "Together these used 14 vCPU-minutes."]}}